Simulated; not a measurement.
{"material": "amorphous Al₀.₈La₀.₂O₁.₅ on 4H-SiC", "family": "amorphous insulators on GaN and silicon carbide", "design": {"channel": "4H-SiC", "host": "Al", "guest": "La", "share": 0.2, "nitrogen": 0}, "what": "one cell of amorphous Al₀.₈La₀.₂O₁.₅", "formula": "Al37La9O69", "method": "Quenched from the melt with the learned potential PET-MAD, which also gave the vibrations, and relaxed with its cell in r²SCAN (our DFT code). The gap with vibrations is from one snapshot, so its difference from the gap at rest is noisy. A gap is at Γ. It passes over one filled level for every 20 anions, and up to as many empty ones that are spread over fewer than ten atoms. Our DFT code is version 0.2.0, and VASP is version 6.6.1, in our patched build r10. PET-MAD gives forces in two ways, as the gradient of its energy and by a quicker direct prediction, which needn't agree with it. This cell was quenched with the gradient, and the glasses in the method's own check against measurements with the direct forces. The optical permittivity is from r²SCAN in VASP.", "check_against_measurements": {"summary": "Barriers for holes were compared with 18 photoemission values from three groups, mostly of simple oxides on GaN. A change of insulator within one group's values was 0.63 eV off, against 1.03 eV for predicting no change, but among the metal oxides alone it was hardly better than predicting no change. Barriers for electrons failed the same check (1.6 eV off, no better than no change), and oxynitrides, the interface's own dipole and the other properties are unchecked.", "properties": {"barrier for holes": {"bar": "missed, with an error in a change of 0.63 eV, where 0.5 was allowed and predicting no change gives 1.03", "least_change_taken_as_resolved": "0.65 eV"}}, "failed": {"barrier for electrons": "an error in a change of 1.63 eV, against a bar of 0.50 and 1.60 for predicting no change"}}, "known_limit": "Against 12 measured cases on GaN and SiC, ten of this method's conduction edges were within about 0.8 eV, as often high as low. MgO's was about 3 eV too low, and that of an oxide of Al and Ti 1.5 eV too high. So a change in the barrier for electrons between insulators was no better than predicting none.", "caveats": ["By our own rule, a cell is partly crystallised if its cations' strongest Bragg peak is over half a perfect crystal's. Glassy ones have 0.15 to 0.4 of it, and some lie between.", "The hybrid's gaps of these glasses can miss those of real films by about 2 eV either way. Silica's is 9.9 eV against a measured 8.9 (Afanas'ev and Stesmans, 2000), and MgO's barriers on GaN are 2.3 eV for holes and 0.1 for electrons, against a measured 1.2 and 2.8 (Supardan and colleagues, 2019)."], "quench_ps": 13.8, "partly_crystallised": false, "density_g_cm3": 3.582, "optical_permittivity_zz": 2.871, "gap_ev": {"r2scan": 4.317, "hse06": 5.396, "dielectric_dependent_pbe0": 7.072, "dielectric_dependent_pbe0_with_vibrations": 6.726}, "cations": {"Al": {"anions_around": 4.243, "median_bond_angstrom": 1.777}, "La": {"anions_around": 7.222, "median_bond_angstrom": 2.546}}, "largest_force_left_ev_angstrom": 0.044, "structure_from_learned_potential": {"lattice_angstrom": [[11.576, 0.0, 0.0], [0.0, 11.576, 0.0], [0.0, 0.0, 11.576]], "sites_fractional": [["O", 0.8059, 0.3344, 0.3389], ["O", 0.9066, 0.0778, 0.6304], ["O", 0.9272, 0.7756, 0.7907], ["O", 0.0874, 0.6685, 0.3308], ["Al", 0.019, 0.114, 0.9916], ["O", 0.8998, 0.5465, 0.7293], ["O", 0.1334, 0.2006, 0.0176], ["Al", 0.7441, 0.1795, 0.968], ["Al", 0.8096, 0.8498, 0.8435], ["Al", 0.5925, 0.9139, 0.7847], ["O", 0.1085, 0.2756, 0.2445], ["Al", 0.5249, 0.1665, 0.6718], ["Al", 0.3899, 0.0316, 0.8127], ["O", 0.3652, 0.1836, 0.7166], ["Al", 0.7713, 0.1029, 0.7026], ["O", 0.4586, 0.0848, 0.554], ["Al", 0.7482, 0.5238, 0.6598], ["Al", 0.6163, 0.7144, 0.6091], ["Al", 0.2228, 0.839, 0.6844], ["Al", 0.9571, 0.677, 0.6768], ["O", 0.8056, 0.1129, 0.3941], ["O", 0.7026, 0.0419, 0.015], ["O", 0.4425, 0.7083, 0.2593], ["O", 0.4382, 0.2452, 0.3377], ["Al", 0.2918, 0.8851, 0.4378], ["Al", 0.6291, 0.6694, 0.9283], ["O", 0.772, 0.6108, 0.956], ["O", 0.1702, 0.49, 0.1221], ["O", 0.4793, 0.3717, 0.5148], ["O", 0.8554, 0.8682, 0.9905], ["O", 0.4526, 0.8904, 0.8657], ["Al", 0.4619, 0.5023, 0.5908], ["O", 0.1353, 0.1453, 0.6523], ["La", 0.2278, 0.7162, 0.1837], ["La", 0.0406, 0.8535, 0.4587], ["O", 0.3428, 0.0723, 0.1856], ["Al", 0.3921, 0.7494, 0.8891], ["Al", 0.0406, 0.5432, 0.0679], ["O", 0.2259, 0.9043, 0.0632], ["O", 0.3311, 0.2914, 0.1249], ["O", 0.8277, 0.8665, 0.435], ["O", 0.3524, 0.4626, 0.693], ["O", 0.8288, 0.658, 0.3272], ["O", 0.2584, 0.2493, 0.5099], ["Al", 0.3585, 0.3308, 0.4293], ["La", 0.631, 0.2286, 0.4129], ["O", 0.2482, 0.0225, 0.4689], ["O", 0.2923, 0.3374, 0.883], ["O", 0.3488, 0.0923, 0.9514], ["O", 0.6702, 0.7889, 0.8425], ["La", 0.1556, 0.0677, 0.2559], ["Al", 0.2769, 0.2316, 0.9895], ["Al", 0.662, 0.3265, 0.8368], ["La", 0.817, 0.7102, 0.1282], ["O", 0.5887, 0.5674, 0.6454], ["La", 0.1583, 0.4919, 0.7974], ["O", 0.6683, 0.3054, 0.9859], ["O", 0.2562, 0.7646, 0.8174], ["O", 0.9939, 0.4695, 0.4088], ["O", 0.2088, 0.8669, 0.3126], ["Al", 0.9618, 0.5849, 0.3222], ["Al", 0.1196, 0.273, 0.5703], ["O", 0.7299, 0.4528, 0.8004], ["Al", 0.5261, 0.9534, 0.513], ["O", 0.7524, 0.9529, 0.2046], ["O", 0.7629, 0.2037, 0.8169], ["O", 0.2314, 0.7864, 0.5398], ["O", 0.9789, 0.2625, 0.5031], ["O", 0.5742, 0.1489, 0.187], ["O", 0.3737, 0.7306, 0.0397], ["O", 0.8799, 0.1681, 0.0379], ["O", 0.9988, 0.0041, 0.1019], ["O", 0.019, 0.0398, 0.3982], ["Al", 0.0393, 0.0441, 0.7083], ["Al", 0.4813, 0.7074, 0.4044], ["Al", 0.9266, 0.1217, 0.4811], ["Al", 0.6158, 0.0148, 0.139], ["O", 0.0827, 0.9026, 0.6763], ["O", 0.9346, 0.5272, 0.1769], ["Al", 0.491, 0.7641, 0.1285], ["Al", 0.8437, 0.9947, 0.0794], ["O", 0.4975, 0.9199, 0.1129], ["Al", 0.2225, 0.3753, 0.2108], ["O", 0.6224, 0.7144, 0.0777], ["Al", 0.7553, 0.9742, 0.3621], ["O", 0.5359, 0.3045, 0.7576], ["O", 0.2748, 0.4292, 0.3453], ["O", 0.5688, 0.8597, 0.637], ["Al", 0.2918, 0.1056, 0.5911], ["La", 0.0802, 0.8479, 0.9284], ["O", 0.7761, 0.4245, 0.553], ["Al", 0.8536, 0.5169, 0.8702], ["O", 0.0494, 0.6941, 0.0559], ["O", 0.9487, 0.6899, 0.5237], ["La", 0.9259, 0.3181, 0.1951], ["O", 0.121, 0.4098, 0.6304], ["O", 0.6675, 0.1607, 0.6084], ["O", 0.4962, 0.6432, 0.8665], ["O", 0.3016, 0.9737, 0.7003], ["Al", 0.43, 0.1944, 0.2003], ["O", 0.0157, 0.0434, 0.8587], ["O", 0.6141, 0.9982, 0.4009], ["O", 0.4365, 0.8513, 0.4438], ["Al", 0.356, 0.9812, 0.0654], ["Al", 0.8848, 0.3812, 0.4631], ["Al", 0.796, 0.7194, 0.4653], ["O", 0.4063, 0.6085, 0.4935], ["O", 0.7647, 0.6841, 0.6205], ["O", 0.9824, 0.477, 0.9436], ["La", 0.1769, 0.5692, 0.4987], ["O", 0.5391, 0.0596, 0.7802], ["O", 0.1094, 0.6443, 0.6842], ["O", 0.6271, 0.7157, 0.4533], ["O", 0.7476, 0.9684, 0.7692], ["Al", 0.3835, 0.3305, 0.7636]]}, "structure_after_r2scan": {"lattice_angstrom": [[11.576, 0.188, -0.237], [0.188, 11.714, 0.036], [-0.237, 0.036, 11.469]], "sites_fractional": [["O", 0.806, 0.3403, 0.3295], ["O", 0.9041, 0.0847, 0.631], ["O", 0.9284, 0.7719, 0.7922], ["O", 0.0939, 0.6646, 0.337], ["Al", 0.021, 0.1117, 0.9927], ["O", 0.903, 0.5391, 0.7366], ["O", 0.1298, 0.2046, 0.0009], ["Al", 0.7409, 0.1772, 0.9672], ["Al", 0.8138, 0.8511, 0.8442], ["Al", 0.5948, 0.9152, 0.7831], ["O", 0.0997, 0.2807, 0.2336], ["Al", 0.5209, 0.166, 0.6703], ["Al", 0.3948, 0.0338, 0.8167], ["O", 0.3648, 0.1883, 0.7125], ["Al", 0.7691, 0.1024, 0.7013], ["O", 0.4538, 0.08, 0.5549], ["Al", 0.7508, 0.5179, 0.6567], ["Al", 0.6198, 0.7134, 0.6108], ["Al", 0.2276, 0.853, 0.6849], ["Al", 0.9545, 0.6697, 0.6824], ["O", 0.7953, 0.1148, 0.3983], ["O", 0.7023, 0.0428, 0.0155], ["O", 0.4458, 0.7101, 0.2565], ["O", 0.439, 0.2427, 0.34], ["Al", 0.2885, 0.8813, 0.4398], ["Al", 0.6318, 0.6741, 0.9269], ["O", 0.7718, 0.6083, 0.9581], ["O", 0.1761, 0.4922, 0.1205], ["O", 0.4793, 0.3708, 0.515], ["O", 0.8613, 0.8726, 0.9926], ["O", 0.4587, 0.8913, 0.8626], ["Al", 0.464, 0.5029, 0.5882], ["O", 0.1341, 0.143, 0.6493], ["La", 0.233, 0.7137, 0.1847], ["La", 0.0382, 0.8497, 0.4597], ["O", 0.3387, 0.071, 0.1924], ["Al", 0.3954, 0.7548, 0.8858], ["Al", 0.0422, 0.5457, 0.0727], ["O", 0.2288, 0.904, 0.0613], ["O", 0.3246, 0.2876, 0.1253], ["O", 0.8244, 0.8687, 0.444], ["O", 0.3503, 0.464, 0.6814], ["O", 0.834, 0.666, 0.3287], ["O", 0.2553, 0.2428, 0.503], ["Al", 0.3569, 0.3253, 0.4311], ["La", 0.6338, 0.2435, 0.4135], ["O", 0.2442, 0.0186, 0.4685], ["O", 0.2944, 0.337, 0.8793], ["O", 0.3498, 0.0924, 0.9541], ["O", 0.6763, 0.7917, 0.8444], ["La", 0.1534, 0.0689, 0.2664], ["Al", 0.274, 0.2315, 0.9857], ["Al", 0.6621, 0.3283, 0.8349], ["La", 0.8203, 0.7162, 0.1286], ["O", 0.5927, 0.5664, 0.6411], ["La", 0.1377, 0.4721, 0.8069], ["O", 0.6756, 0.3091, 0.9861], ["O", 0.2578, 0.7768, 0.8157], ["O", 0.9933, 0.4742, 0.4209], ["O", 0.203, 0.8636, 0.3128], ["Al", 0.967, 0.5877, 0.3289], ["Al", 0.1187, 0.2686, 0.5649], ["O", 0.7315, 0.4493, 0.7976], ["Al", 0.5245, 0.9535, 0.5077], ["O", 0.7575, 0.9552, 0.2071], ["O", 0.7586, 0.2017, 0.8161], ["O", 0.2329, 0.7883, 0.5463], ["O", 0.9785, 0.2596, 0.4941], ["O", 0.5694, 0.1489, 0.1804], ["O", 0.3768, 0.7311, 0.0358], ["O", 0.8797, 0.1637, 0.0363], ["O", 0.0042, 0.0069, 0.108], ["O", 0.0106, 0.0357, 0.3986], ["Al", 0.0393, 0.0476, 0.7088], ["Al", 0.4831, 0.7086, 0.4039], ["Al", 0.9229, 0.1226, 0.4799], ["Al", 0.6165, 0.0154, 0.1379], ["O", 0.0829, 0.9069, 0.6767], ["O", 0.9401, 0.5352, 0.1816], ["Al", 0.4934, 0.767, 0.1272], ["Al", 0.8481, 0.9971, 0.0826], ["O", 0.4984, 0.9214, 0.1144], ["Al", 0.2177, 0.3729, 0.2098], ["O", 0.6251, 0.7186, 0.0769], ["Al", 0.7508, 0.9765, 0.3656], ["O", 0.5338, 0.3049, 0.757], ["O", 0.2698, 0.4234, 0.3475], ["O", 0.5728, 0.8594, 0.6347], ["Al", 0.2922, 0.1036, 0.5899], ["La", 0.0864, 0.8452, 0.9227], ["O", 0.7772, 0.4188, 0.5494], ["Al", 0.8498, 0.5122, 0.875], ["O", 0.0549, 0.6923, 0.0516], ["O", 0.9513, 0.6903, 0.5288], ["La", 0.9145, 0.3278, 0.1778], ["O", 0.1208, 0.3992, 0.6321], ["O", 0.6605, 0.1614, 0.6059], ["O", 0.5008, 0.6506, 0.8579], ["O", 0.3034, 0.9817, 0.7019], ["Al", 0.4261, 0.1896, 0.2028], ["O", 0.0157, 0.0409, 0.8592], ["O", 0.6078, 0.9937, 0.3947], ["O", 0.4341, 0.8498, 0.4433], ["Al", 0.3532, 0.9833, 0.0713], ["Al", 0.886, 0.3825, 0.4574], ["Al", 0.7971, 0.7221, 0.4678], ["O", 0.4086, 0.6101, 0.4881], ["O", 0.7694, 0.6766, 0.6224], ["O", 0.9761, 0.4674, 0.9574], ["La", 0.1811, 0.5646, 0.514], ["O", 0.5408, 0.0611, 0.7824], ["O", 0.1072, 0.6296, 0.6974], ["O", 0.6299, 0.7158, 0.4538], ["O", 0.7494, 0.9683, 0.766], ["Al", 0.3812, 0.3337, 0.7578]]}, "run_times": ["r²SCAN and HSE06 on the channel's crystal in our DFT code (8 atoms): 8 s on 16 vCPUs (Intel Xeon).", "melt and quench of the insulator on the channel with PET-MAD, 10 runs (290 atoms): 1,241 to 2,202 s each on 16 vCPUs (AMD EPYC).", "r²SCAN relaxation of the stack in our DFT code, 10 runs (386 atoms): 205 to 325 s each on 16 vCPUs (AMD EPYC, Intel Xeon).", "melt, quench and vibrations of the glass with PET-MAD, on its energy's gradient, 6 runs (115 atoms): 4,424 to 4,764 s each on 4 vCPUs (AMD EPYC).", "r²SCAN relaxation of the glass in our DFT code, 6 runs (115 atoms): 152 to 346 s each on 16 vCPUs (Intel Xeon).", "levels of the glass in our DFT code, once with HSE06 and twice with dielectric-dependent PBE0, 6 runs (115 atoms): 181 to 581 s each on 16 vCPUs (AMD EPYC, Intel Xeon)."]}